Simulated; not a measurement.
{"formula": "CaZrGeO5", "space_group": "P-1", "property": "band gap under pressure", "method": {"name": "r²SCAN, from cells of slightly less and more volume with the shape and atoms relaxed, at 0 K", "program": "dft", "known_error": "In our tests of r²SCAN on nine mostly stiff crystals without moments, the gap's dE/d ln V was on average 1.0 eV from the measured one and its dE/dP 7 meV per GPa, though a soft crystal's error per GPa can be many times that."}, "notes": ["The remaining notes are on the crystal's structure and ground state.", "The gap in r²SCAN is typically 20 to 30% too narrow, by our tests."], "caution": "Some of these results are doubtful; see the notes after them.", "structure": {"cell": {"a": 5.579, "b": 5.79, "c": 7.469, "alpha": 104.42, "beta": 101.78, "gamma": 107.29}, "sites": [["Ca", "2i", 0.3462, 0.6811, 0.2052], ["Zr", "1a", 0, 0, 0], ["Zr", "1b", 0, 0, 0.5], ["Ge", "2i", 0.3148, 0.6747, 0.7508], ["O", "2i", 0.0734, 0.6627, 0.8728], ["O", "2i", 0.1028, 0.9303, 0.2509], ["O", "2i", 0.2829, 0.3748, 0.6045], ["O", "2i", 0.3112, 0.891, 0.6251], ["O", "2i", 0.3975, 0.2459, 0.0567]], "relaxed_in": "r²SCAN", "starting_structure": "a calculated one from the Materials Project"}, "values": {"gap_slope_with_pressure_meV_per_GPa": null, "gap_slope_with_log_volume_eV": null, "least_direct_gap_slope_with_log_volume_eV": -2.67, "hydrostatic_bulk_modulus_GPa": 104}, "ground_state": {"method": "r²SCAN", "program": "dft", "energy_above_hull_meV_per_atom": 10, "band_gap_eV": 4.53, "magnetic_order": "none"}, "notes_on_the_results": {"notes": ["With 2% less and more volume (steps of 0.02 in ln V), and the shape and atoms relaxed, the pressure changes by +2.22 and −1.95 GPa, which is a bulk modulus of 104 GPa. Each 1% of volume changes a by 0.42%, b by 0.17% and c by 0.40%, and the angles too.", "The r²SCAN gap changes by +49 meV when squeezed and by −66 meV when stretched. Those make no single slope, as the top of the valence bands moves to another k-point when stretched. The squeezed side alone gives a dE/d ln V of −2.43 eV and the stretched side −3.32, and neither counts as a result.", "The least direct gap changes by +53 meV when squeezed and by −54 meV when stretched, so its dE/d ln V is −2.67 eV and its dE/dP is 25.6 meV per GPa."]}, "run_times": {"this_property": ["r²SCAN relaxation in a fixed cell, 11 runs (16 atoms, 210 k-points): from 19 s (4 steps) to 36 s (5 steps) on 16 vCPUs (AMD EPYC), summing to 4.9 min.", "r²SCAN single point with band energies, 3 runs (16 atoms, 48 k-points): from 10 s to 13 s (both of those: bands at 94 k-points) on 16 vCPUs (AMD EPYC), summing to 34 s.", "Together these used 87 vCPU-minutes."]}}